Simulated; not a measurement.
{"formula": "La6GaSi2", "space_group": "Immm", "property": "orbital make-up of the electronic states", "method": {"name": "r²SCAN, with Löwdin's projections of the states", "program": "our DFT code", "known_error": "In our tests on 61 crystals, our DFT code and VASP agreed within 0.05 eV on a centre and 1 point on a share nine times in ten, but another choice of orbitals often changes a share by 10 to 60% of itself, and typically moves a centre by 0.1 eV, or by 0.3 for an early metal's d and 0.7 for a metal's p."}, "notes": ["Our DFT code projects the states on free atoms' orbitals, made orthogonal by Löwdin's method, and our own script averages over energy, so counts and shares are approximate.", "A shell's centre is the mean energy of the middle 80% of its filled states, over all its element's atoms, and its marks are the means around their 10% and 90% points. Its count includes its share of the bonds, so a formally empty shell has one too.", "Energies are from the Fermi level, and states are counted down to −12 eV, or −17 for La 5d, Ga 4s, Ga 4p and Si 3p. A shell may have gaps between its marks, so its centre is a mean and needn't be a level. Weight in a distant band can pull a mark far out, and the centre too.", "Densities of states are of both spins, and are converged to about 5%, except beside narrow peaks and in dips. Those at the Fermi level are averaged over about 0.1 eV, so beside a steep edge they take in its tail.", "The rest of the states lies in shells that aren't named, such as most elements' outer s, or in no orbital, as between the atoms. Most metals' empty p shells aren't projected on, so their neighbours' counts and shares take in part of that weight.", "The d shell of La is wide enough to take in part of the neighbours' states, so its weight in the filled states and at the Fermi level can be too high.", "The f shell of La is empty in the free atom, so its count is mixed in from other states, and its weight in the filled states and at the Fermi level depends much on the projection."], "values": {"filled_shells": {"La 5d": {"electrons_per_atom": 2.2, "centre_eV": -1.37, "lower_mark_eV": -4.4, "upper_mark_eV": -0.3}, "La 4f": {"electrons_per_atom": 0.1, "centre_eV": -1.09, "lower_mark_eV": -3.4, "upper_mark_eV": -0.2}, "Ga 4s": {"electrons_per_atom": 1.2, "centre_eV": -5.7, "lower_mark_eV": -6.1, "upper_mark_eV": -4.8}, "Ga 4p": {"electrons_per_atom": 2.2, "centre_eV": -1.17, "lower_mark_eV": -2.3, "upper_mark_eV": -0.5}, "Si 3p": {"electrons_per_atom": 2.8, "centre_eV": -2.16, "lower_mark_eV": -4.2, "upper_mark_eV": -0.9}}, "states_at_the_fermi_level_per_eV_per_atom": 0.8, "mean_states_per_eV_per_atom_in_ranges_from_the_fermi_level": {"−1.5 to 0 eV": 0.93, "−0.3 to 0 eV": 0.75, "0 to 0.3 eV": 0.99, "0 to 1.5 eV": 1.27}, "shares_at_the_fermi_level_percent": {"La 5d": 78, "La 4f": 7, "Si 3p": 4, "Ga 4p": 3, "the rest": 8}, "states_at_the_fermi_level_per_eV_per_atom_of_its_element": {"La 5d": 0.93, "La 4f": 0.081, "Ga 4s": 0.032, "Ga 4p": 0.23, "Si 3p": 0.14}}, "structure": {"cell": {"a": 9.966, "b": 10.378, "c": 10.553}, "sites": [["La", "8l", 0, 0.1996, 0.2462], ["La", "8m", 0.2882, 0, 0.3241], ["La", "8n", 0.2643, 0.1768, 0], ["Ga", "2a", 0, 0, 0], ["Ga", "2c", 0.5, 0.5, 0], ["Si", "4g", 0, 0.3772, 0], ["Si", "4j", 0.5, 0, 0.1121]], "relaxed_in": "r²SCAN", "starting_structure": "a calculated one from the Alexandria database"}, "ground_state": {"method": "r²SCAN", "program": "our DFT code", "energy_above_hull_meV_per_atom": 22, "magnetic_order": "none"}, "notes_on_the_results": {"notes": ["Within 1.5 eV of the Fermi level the density of states, per eV and atom and averaged over about 0.1 eV, is highest (2.11) at the upper end of that range. Within 1.5 eV of the Fermi level it is lowest (0.73) at −0.10 eV."]}, "run_times": {"this_property": ["Our DFT code, r²SCAN single point with density of states (18 atoms, 5×5×5 k-mesh, 9×9×9 k-mesh for the density of states): 91 s on 16 vCPUs (AMD EPYC)."]}}